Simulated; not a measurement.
{"material": "amorphous Ga₀.₈B₀.₂O₁.₀₉N₀.₂₇ on 4H-SiC", "family": "amorphous insulators on GaN and silicon carbide", "design": {"channel": "4H-SiC", "host": "Ga", "guest": "B", "share": 0.2, "nitrogen": 0.2}, "what": "one periodic stack of amorphous Ga₀.₈B₀.₂O₁.₀₉N₀.₂₇ and 4H-SiC(0001), with two interfaces", "formula": "Ga40B10C120H24N16O63Si120", "method": "Quenched from the melt with the learned potential PET-MAD, and partly relaxed in r²SCAN with the channel's inner planes held. The barriers use this stack's line-up, HSE06 edges for the channel, and dielectric-dependent PBE0 edges for the vibrating glass. The channel is two mirrored halves, whose backs are capped with hydrogen and face each other across a gap.", "check_against_measurements": {"summary": "Barriers for holes were compared with 18 photoemission values from three groups, mostly of simple oxides on GaN. A change of insulator within one group's values was 0.63 eV off, against 1.03 eV for predicting no change, but among the metal oxides alone it was hardly better than predicting no change. Barriers for electrons failed the same check (1.6 eV off, no better than no change), and oxynitrides, the interface's own dipole and the other properties are unchecked.", "properties": {"barrier for holes": {"bar": "missed, with an error in a change of 0.63 eV, where 0.5 was allowed and predicting no change gives 1.03", "least_change_taken_as_resolved": "0.65 eV"}}, "failed": {"barrier for electrons": "an error in a change of 1.63 eV, against a bar of 0.50 and 1.60 for predicting no change"}}, "known_limit": "Against 12 measured cases on GaN and SiC, ten of this method's conduction edges were within about 0.8 eV, as often high as low. MgO's was about 3 eV too low, and that of an oxide of Al and Ti 1.5 eV too high. So a change in the barrier for electrons between insulators was no better than predicting none.", "caveats": ["By our own rule, a cell is partly crystallised if its cations' strongest Bragg peak is over half a perfect crystal's. Glassy ones have 0.15 to 0.4 of it, and some lie between.", "The hybrid's gaps of these glasses can miss those of real films by about 2 eV either way. Silica's is 9.9 eV against a measured 8.9 (Afanas'ev and Stesmans, 2000), and MgO's barriers on GaN are 2.3 eV for holes and 0.1 for electrons, against a measured 1.2 and 2.8 (Supardan and colleagues, 2019)."], "quench_ps": 13.8, "partly_crystallised": false, "strongest_bragg_peak_of_the_cations": 0.234, "barriers_ev": {"electrons": -0.087, "holes": 1.269}, "r2scan_gap_at_one_k_point_ev": 2.147, "largest_force_left_ev_angstrom": 0.458, "structure_from_learned_potential": {"lattice_angstrom": [[9.228, 5.328, 0.0], [-9.228, 5.328, 0.0], [0.0, 0.0, 45.69]], "sites_fractional": [["Si", 0.0072, 0.5096, 0.601], ["Si", 0.1745, 0.8456, 0.5999], ["Si", 0.997, 0.0011, 0.6006], ["Si", 0.1673, 0.3374, 0.5992], ["Si", 0.3349, 0.6702, 0.5997], ["Si", 0.335, 0.1722, 0.599], ["Si", 0.5011, 0.5016, 0.5983], ["Si", 0.6628, 0.8358, 0.5994], ["Si", 0.5014, 0.0061, 0.6015], ["Si", 0.6741, 0.3373, 0.6019], ["Si", 0.8382, 0.6717, 0.5986], ["Si", 0.8327, 0.168, 0.5991], ["C", 0.17, 0.6732, 0.5864], ["C", 0.3388, 0.0081, 0.5858], ["C", 0.1647, 0.1679, 0.5865], ["C", 0.3344, 0.5028, 0.5853], ["C", 0.4992, 0.8377, 0.5862], ["C", 0.5057, 0.3368, 0.5866], ["C", 0.6686, 0.6704, 0.5863], ["C", 0.8324, 0.0013, 0.586], ["C", 0.6685, 0.1702, 0.5865], ["C", 0.8377, 0.5041, 0.5868], ["C", 0.0027, 0.8391, 0.5859], ["C", 1.0, 0.3381, 0.5868], ["Si", 0.1671, 0.6676, 0.545], ["Si", 0.3346, 0.0012, 0.5448], ["Si", 0.1658, 0.1662, 0.5448], ["Si", 0.3332, 0.5004, 0.5444], ["Si", 0.4996, 0.8343, 0.5449], ["Si", 0.5014, 0.3336, 0.5449], ["Si", 0.667, 0.6674, 0.5446], ["Si", 0.8331, 0.0, 0.5446], ["Si", 0.6666, 0.1672, 0.5451], ["Si", 0.8342, 0.5004, 0.545], ["Si", 0.0006, 0.8347, 0.5447], ["Si", 0.9998, 0.3345, 0.545], ["C", 0.1667, 0.5, 0.531], ["C", 0.3333, 0.8333, 0.531], ["C", 0.1667, 1.0, 0.531], ["C", 0.3333, 0.3333, 0.531], ["C", 0.5, 0.6667, 0.531], ["C", 0.5, 0.1667, 0.531], ["C", 0.6667, 0.5, 0.531], ["C", 0.8333, 0.8333, 0.531], ["C", 0.6667, 1.0, 0.531], ["C", 0.8333, 0.3333, 0.531], ["C", 0.0, 0.6667, 0.531], ["C", 0.0, 0.1667, 0.531], ["Si", 0.1667, 0.5, 0.4896], ["Si", 0.3333, 0.8333, 0.4896], ["Si", 0.1667, 1.0, 0.4896], ["Si", 0.3333, 0.3333, 0.4896], ["Si", 0.5, 0.6667, 0.4896], ["Si", 0.5, 0.1667, 0.4896], ["Si", 0.6667, 0.5, 0.4896], ["Si", 0.8333, 0.8333, 0.4896], ["Si", 0.6667, 1.0, 0.4896], ["Si", 0.8333, 0.3333, 0.4896], ["Si", 0.0, 0.6667, 0.4896], ["Si", 0.0, 0.1667, 0.4896], ["C", 0.1667, 0.6667, 0.4758], ["C", 0.3333, 0.0, 0.4758], ["C", 0.1667, 0.1667, 0.4758], ["C", 0.3333, 0.5, 0.4758], ["C", 0.5, 0.8333, 0.4758], ["C", 0.5, 0.3333, 0.4758], ["C", 0.6667, 0.6667, 0.4758], ["C", 0.8333, 0.0, 0.4758], ["C", 0.6667, 0.1667, 0.4758], ["C", 0.8333, 0.5, 0.4758], ["C", 0.0, 0.8333, 0.4758], ["C", 0.0, 0.3333, 0.4758], ["Si", 0.1667, 0.6667, 0.4345], ["Si", 0.3333, 0.0, 0.4345], ["Si", 0.1667, 0.1667, 0.4345], ["Si", 0.3333, 0.5, 0.4345], ["Si", 0.5, 0.8333, 0.4345], ["Si", 0.5, 0.3333, 0.4345], ["Si", 0.6667, 0.6667, 0.4345], ["Si", 0.8333, 0.0, 0.4345], ["Si", 0.6667, 0.1667, 0.4345], ["Si", 0.8333, 0.5, 0.4345], ["Si", 0.0, 0.8333, 0.4345], ["Si", 0.0, 0.3333, 0.4345], ["C", 1.0, 0.5, 0.4208], ["C", 0.1667, 0.8333, 0.4208], ["C", 0.0, 0.0, 0.4208], ["C", 0.1667, 0.3333, 0.4208], ["C", 0.3333, 0.6667, 0.4208], ["C", 0.3333, 0.1667, 0.4208], ["C", 0.5, 0.5, 0.4208], ["C", 0.6667, 0.8333, 0.4208], ["C", 0.5, 1.0, 0.4208], ["C", 0.6667, 0.3333, 0.4208], ["C", 0.8333, 0.6667, 0.4208], ["C", 0.8333, 0.1667, 0.4208], ["Si", 1.0, 0.5, 0.3794], ["Si", 0.1667, 0.8333, 0.3794], ["Si", 0.0, 0.0, 0.3794], ["Si", 0.1667, 0.3333, 0.3794], ["Si", 0.3333, 0.6667, 0.3794], ["Si", 0.3333, 0.1667, 0.3794], ["Si", 0.5, 0.5, 0.3794], ["Si", 0.6667, 0.8333, 0.3794], ["Si", 0.5, 1.0, 0.3794], ["Si", 0.6667, 0.3333, 0.3794], ["Si", 0.8333, 0.6667, 0.3794], ["Si", 0.8333, 0.1667, 0.3794], ["C", 0.1667, 0.6667, 0.3656], ["C", 0.3333, 0.0, 0.3656], ["C", 0.1667, 0.1667, 0.3656], ["C", 0.3333, 0.5, 0.3656], ["C", 0.5, 0.8333, 0.3656], ["C", 0.5, 0.3333, 0.3656], ["C", 0.6667, 0.6667, 0.3656], ["C", 0.8333, 0.0, 0.3656], ["C", 0.6667, 0.1667, 0.3656], ["C", 0.8333, 0.5, 0.3656], ["C", 0.0, 0.8333, 0.3656], ["C", 0.0, 0.3333, 0.3656], ["H", 0.1667, 0.6667, 0.3421], ["H", 0.3333, 0.0, 0.3421], ["H", 0.1667, 0.1667, 0.3421], ["H", 0.3333, 0.5, 0.3421], ["H", 0.5, 0.8333, 0.3421], ["H", 0.5, 0.3333, 0.3421], ["H", 0.6667, 0.6667, 0.3421], ["H", 0.8333, 0.0, 0.3421], ["H", 0.6667, 0.1667, 0.3421], ["H", 0.8333, 0.5, 0.3421], ["H", 0.0, 0.8333, 0.3421], ["H", 0.0, 0.3333, 0.3421], ["Si", 0.9933, 0.5024, 0.9986], ["Si", 0.1641, 0.8334, 0.9996], ["Si", 0.9988, 0.9979, 0.0012], ["Si", 0.1599, 0.3302, 0.0004], ["Si", 0.3287, 0.6637, 0.9992], ["Si", 0.331, 0.1652, 0.9999], ["Si", 0.4974, 0.4975, 0.997], ["Si", 0.662, 0.8335, 0.9992], ["Si", 0.4957, 0.9971, 0.9995], ["Si", 0.6614, 0.3288, 1.0], ["Si", 0.8273, 0.6663, 0.0024], ["Si", 0.8353, 0.171, 0.0019], ["C", 0.1625, 0.6654, 0.0125], ["C", 0.3312, 0.999, 0.0138], ["C", 0.164, 0.1659, 0.0139], ["C", 0.3305, 0.4964, 0.0124], ["C", 0.4964, 0.8314, 0.0135], ["C", 0.4979, 0.3333, 0.0128], ["C", 0.6601, 0.6664, 0.0136], ["C", 0.8312, 0.0001, 0.0131], ["C", 0.665, 0.1649, 0.0136], ["C", 0.8275, 0.4976, 0.0138], ["C", 0.9977, 0.832, 0.0148], ["C", 0.9987, 0.3384, 0.0143], ["Si", 0.1659, 0.6663, 0.0545], ["Si", 0.3329, 0.9996, 0.0549], ["Si", 0.1665, 0.1666, 0.0552], ["Si", 0.3334, 0.4994, 0.0544], ["Si", 0.4993, 0.8328, 0.0548], ["Si", 0.4998, 0.3339, 0.0546], ["Si", 0.6646, 0.6664, 0.0549], ["Si", 0.8326, 0.9995, 0.0551], ["Si", 0.6662, 0.1663, 0.0551], ["Si", 0.8325, 0.4993, 0.0552], ["Si", 0.0001, 0.8333, 0.0556], ["Si", 0.0002, 0.3351, 0.0554], ["C", 0.1667, 0.5, 0.0688], ["C", 0.3333, 0.8333, 0.0688], ["C", 0.1667, 1.0, 0.0688], ["C", 0.3333, 0.3333, 0.0688], ["C", 0.5, 0.6667, 0.0688], ["C", 0.5, 0.1667, 0.0688], ["C", 0.6667, 0.5, 0.0688], ["C", 0.8333, 0.8333, 0.0688], ["C", 0.6667, 1.0, 0.0688], ["C", 0.8333, 0.3333, 0.0688], ["C", 0.0, 0.6667, 0.0688], ["C", 0.0, 0.1667, 0.0688], ["Si", 0.1667, 0.5, 0.1102], ["Si", 0.3333, 0.8333, 0.1102], ["Si", 0.1667, 1.0, 0.1102], ["Si", 0.3333, 0.3333, 0.1102], ["Si", 0.5, 0.6667, 0.1102], ["Si", 0.5, 0.1667, 0.1102], ["Si", 0.6667, 0.5, 0.1102], ["Si", 0.8333, 0.8333, 0.1102], ["Si", 0.6667, 1.0, 0.1102], ["Si", 0.8333, 0.3333, 0.1102], ["Si", 0.0, 0.6667, 0.1102], ["Si", 0.0, 0.1667, 0.1102], ["C", 0.1667, 0.6667, 0.124], ["C", 0.3333, 0.0, 0.124], ["C", 0.1667, 0.1667, 0.124], ["C", 0.3333, 0.5, 0.124], ["C", 0.5, 0.8333, 0.124], ["C", 0.5, 0.3333, 0.124], ["C", 0.6667, 0.6667, 0.124], ["C", 0.8333, 0.0, 0.124], ["C", 0.6667, 0.1667, 0.124], ["C", 0.8333, 0.5, 0.124], ["C", 0.0, 0.8333, 0.124], ["C", 0.0, 0.3333, 0.124], ["Si", 0.1667, 0.6667, 0.1653], ["Si", 0.3333, 0.0, 0.1653], ["Si", 0.1667, 0.1667, 0.1653], ["Si", 0.3333, 0.5, 0.1653], ["Si", 0.5, 0.8333, 0.1653], ["Si", 0.5, 0.3333, 0.1653], ["Si", 0.6667, 0.6667, 0.1653], ["Si", 0.8333, 0.0, 0.1653], ["Si", 0.6667, 0.1667, 0.1653], ["Si", 0.8333, 0.5, 0.1653], ["Si", 0.0, 0.8333, 0.1653], ["Si", 0.0, 0.3333, 0.1653], ["C", 1.0, 0.5, 0.179], ["C", 0.1667, 0.8333, 0.179], ["C", 0.0, 0.0, 0.179], ["C", 0.1667, 0.3333, 0.179], ["C", 0.3333, 0.6667, 0.179], ["C", 0.3333, 0.1667, 0.179], ["C", 0.5, 0.5, 0.179], ["C", 0.6667, 0.8333, 0.179], ["C", 0.5, 1.0, 0.179], ["C", 0.6667, 0.3333, 0.179], ["C", 0.8333, 0.6667, 0.179], ["C", 0.8333, 0.1667, 0.179], ["Si", 1.0, 0.5, 0.2204], ["Si", 0.1667, 0.8333, 0.2204], ["Si", 0.0, 0.0, 0.2204], ["Si", 0.1667, 0.3333, 0.2204], ["Si", 0.3333, 0.6667, 0.2204], ["Si", 0.3333, 0.1667, 0.2204], ["Si", 0.5, 0.5, 0.2204], ["Si", 0.6667, 0.8333, 0.2204], ["Si", 0.5, 1.0, 0.2204], ["Si", 0.6667, 0.3333, 0.2204], ["Si", 0.8333, 0.6667, 0.2204], ["Si", 0.8333, 0.1667, 0.2204], ["C", 0.1667, 0.6667, 0.2342], ["C", 0.3333, 0.0, 0.2342], ["C", 0.1667, 0.1667, 0.2342], ["C", 0.3333, 0.5, 0.2342], ["C", 0.5, 0.8333, 0.2342], ["C", 0.5, 0.3333, 0.2342], ["C", 0.6667, 0.6667, 0.2342], ["C", 0.8333, 0.0, 0.2342], ["C", 0.6667, 0.1667, 0.2342], ["C", 0.8333, 0.5, 0.2342], ["C", 0.0, 0.8333, 0.2342], ["C", 0.0, 0.3333, 0.2342], ["H", 0.1667, 0.6667, 0.2577], ["H", 0.3333, 0.0, 0.2577], ["H", 0.1667, 0.1667, 0.2577], ["H", 0.3333, 0.5, 0.2577], ["H", 0.5, 0.8333, 0.2577], ["H", 0.5, 0.3333, 0.2577], ["H", 0.6667, 0.6667, 0.2577], ["H", 0.8333, 0.0, 0.2577], ["H", 0.6667, 0.1667, 0.2577], ["H", 0.8333, 0.5, 0.2577], ["H", 0.0, 0.8333, 0.2577], ["H", 0.0, 0.3333, 0.2577], ["N", 0.7826, 0.5349, 0.8375], ["O", 0.8545, 0.0271, 0.7573], ["B", 0.4174, 0.2277, 0.7052], ["O", 0.5225, 0.8714, 0.7959], ["Ga", 0.9973, 0.9033, 0.8883], ["Ga", 0.9239, 0.7302, 0.8334], ["N", 0.3114, 0.9812, 0.8157], ["O", 0.4879, 0.4997, 0.8596], ["N", 0.6736, 0.7051, 0.7798], ["O", 0.309, 0.2681, 0.721], ["Ga", 0.3299, 0.3354, 0.6568], ["Ga", 0.3971, 0.4906, 0.7203], ["N", 0.3451, 0.5102, 0.6818], ["Ga", 0.8016, 0.4604, 0.8735], ["Ga", 0.0357, 0.1938, 0.7673], ["O", 0.8514, 0.9449, 0.9089], ["Ga", 0.6738, 0.0434, 0.8142], ["Ga", 0.5992, 0.9535, 0.9385], ["O", 0.9437, 0.4093, 0.8701], ["Ga", 0.4823, 0.6567, 0.9455], ["Ga", 0.1646, 0.5315, 0.793], ["Ga", 0.4941, 0.6856, 0.783], ["Ga", 0.8529, 0.3865, 0.6611], ["N", 0.9677, 0.1421, 0.8621], ["N", 0.5001, 0.4983, 0.9585], ["Ga", 0.5004, 0.6545, 0.6572], ["O", 0.8779, 0.8854, 0.8516], ["N", 0.6531, 0.8325, 0.6377], ["O", 0.1473, 0.3976, 0.8522], ["Ga", 0.1674, 0.9861, 0.7876], ["Ga", 0.2642, 0.6858, 0.7325], ["O", 0.0012, 0.9916, 0.965], ["O", 0.6938, 0.2083, 0.7972], ["Ga", 0.8379, 0.8467, 0.9435], ["N", 0.061, 0.7976, 0.8636], ["O", 0.3958, 0.9211, 0.884], ["O", 0.3374, 0.6597, 0.6358], ["B", 0.1715, 0.219, 0.7095], ["Ga", 0.1802, 0.5034, 0.6597], ["O", 0.3779, 0.6048, 0.7477], ["O", 0.2276, 0.7057, 0.7727], ["B", 0.8959, 0.0151, 0.8433], ["N", 0.0223, 0.5282, 0.6402], ["Ga", 0.6493, 0.9974, 0.6565], ["O", 0.8193, 0.6698, 0.9669], ["O", 0.7418, 0.0037, 0.6908], ["O", 0.4813, 0.7868, 0.9131], ["O", 0.3487, 0.6914, 0.8675], ["O", 0.1462, 0.143, 0.7869], ["O", 0.3342, 0.0787, 0.6933], ["O", 0.575, 0.5115, 0.727], ["O", 0.0566, 0.377, 0.7685], ["O", 0.3618, 0.8359, 0.7083], ["O", 0.9706, 0.9964, 0.6379], ["Ga", 0.712, 0.5854, 0.7569], ["Ga", 0.6443, 0.4999, 0.6905], ["B", 0.9091, 0.6395, 0.7071], ["O", 0.494, 0.4973, 0.6342], ["Ga", 0.0378, 0.7081, 0.6536], ["O", 0.6524, 0.3145, 0.9635], ["Ga", 0.6842, 0.377, 0.8124], ["O", 0.4782, 0.2637, 0.8147], ["B", 0.2598, 0.1979, 0.9013], ["O", 0.3407, 0.1316, 0.8549], ["O", 0.8543, 0.6852, 0.635], ["O", 0.334, 0.1784, 0.635], ["O", 0.6757, 0.6791, 0.6793], ["O", 0.3436, 0.5641, 0.8083], ["Ga", 0.7356, 0.0507, 0.729], ["O", 0.9699, 0.4995, 0.9622], ["O", 0.0599, 0.5274, 0.8246], ["Ga", 0.8649, 0.1157, 0.8975], ["O", 0.2215, 0.2776, 0.8826], ["N", 0.694, 0.1152, 0.9129], ["O", 0.8443, 0.0217, 0.8146], ["N", 0.1642, 0.336, 0.6366], ["B", 0.4085, 0.7936, 0.888], ["Ga", 0.3551, 0.5435, 0.8489], ["Ga", 0.9996, 0.1832, 0.6575], ["O", 0.569, 0.0326, 0.7473], ["Ga", 0.5609, 0.389, 0.9365], ["O", 0.6962, 0.3452, 0.6377], ["N", 0.7623, 0.4524, 0.9156], ["O", 0.4992, 0.9993, 0.9642], ["Ga", 0.4731, 0.3287, 0.866], ["N", 0.1668, 0.0534, 0.9083], ["O", 0.1435, 0.1759, 0.6814], ["B", 0.999, 0.2648, 0.9504], ["O", 0.6497, 0.0222, 0.8527], ["O", 0.0028, 0.7496, 0.6898], ["O", 0.5139, 0.2216, 0.7261], ["Ga", 0.6574, 0.2428, 0.7558], ["O", 0.8173, 0.4973, 0.6919], ["O", 0.4796, 0.3298, 0.6811], ["Ga", 0.2509, 0.9132, 0.8568], ["N", 0.6616, 0.834, 0.96], ["Ga", 0.9994, 0.3685, 0.7235], ["Ga", 0.3669, 0.8945, 0.7856], ["Ga", 0.3411, 0.0201, 0.6551], ["O", 0.6997, 0.4206, 0.7724], ["O", 0.3258, 0.1605, 0.9645], ["O", 0.4143, 0.2816, 0.9073], ["Ga", 0.8117, 0.8173, 0.6541], ["O", 0.8598, 0.195, 0.9652], ["O", 0.1568, 0.8369, 0.9639], ["O", 0.1098, 0.5525, 0.7118], ["O", 0.9384, 0.7741, 0.9207], ["Ga", 0.8318, 0.884, 0.7858], ["O", 0.8765, 0.6583, 0.7341], ["O", 0.1265, 0.3114, 0.9644], ["Ga", 0.4013, 0.0063, 0.7249], ["O", 0.8283, 0.1575, 0.6359], ["N", 0.1826, 0.8667, 0.6365], ["O", 0.8091, 0.2534, 0.7326], ["Ga", 0.9082, 0.6091, 0.9392], ["O", 0.0745, 0.2354, 0.7262], ["O", 0.62, 0.2797, 0.8669], ["N", 0.5035, 0.0163, 0.6392], ["O", 0.3326, 0.6607, 0.9638], ["O", 0.9774, 0.8384, 0.7962], ["O", 0.9636, 0.3172, 0.6806], ["B", 0.3863, 0.1336, 0.8262], ["Ga", 0.5835, 0.0984, 0.879], ["Ga", 0.1781, 0.0004, 0.9458], ["O", 0.2864, 0.9717, 0.7586], ["B", 0.0416, 0.4479, 0.8488], ["O", 0.9828, 0.2835, 0.9218], ["Ga", 0.782, 0.297, 0.9343], ["B", 0.1082, 0.2632, 0.866]]}, "structure_after_r2scan": {"lattice_angstrom": [[9.228, 5.328, 0.0], [-9.228, 5.328, 0.0], [0.0, 0.0, 45.69]], "sites_fractional": [["Si", 0.0086, 0.5064, 0.6009], ["Si", 0.1754, 0.8425, 0.5998], ["Si", 0.998, 0.9984, 0.6003], ["Si", 0.1689, 0.3347, 0.5992], ["Si", 0.336, 0.6671, 0.6], ["Si", 0.3364, 0.169, 0.5988], ["Si", 0.5022, 0.4985, 0.5982], ["Si", 0.6635, 0.8322, 0.5991], ["Si", 0.5034, 0.0036, 0.6014], ["Si", 0.6756, 0.3352, 0.6019], ["Si", 0.8396, 0.6691, 0.5986], ["Si", 0.8341, 0.1659, 0.5989], ["C", 0.1714, 0.6707, 0.5864], ["C", 0.3398, 0.0053, 0.5857], ["C", 0.1661, 0.1655, 0.5864], ["C", 0.3357, 0.5007, 0.5853], ["C", 0.5, 0.8348, 0.5862], ["C", 0.5064, 0.3341, 0.5864], ["C", 0.67, 0.6675, 0.5863], ["C", 0.8333, 0.9991, 0.5859], ["C", 0.6698, 0.1681, 0.5864], ["C", 0.8389, 0.5022, 0.5868], ["C", 0.0037, 0.8366, 0.5858], ["C", 0.0014, 0.3355, 0.5867], ["Si", 0.1674, 0.6672, 0.545], ["Si", 0.3348, 0.0008, 0.5447], ["Si", 0.1659, 0.1657, 0.5448], ["Si", 0.3334, 0.5001, 0.5445], ["Si", 0.4996, 0.8337, 0.5449], ["Si", 0.5017, 0.3331, 0.5449], ["Si", 0.6672, 0.6669, 0.5446], ["Si", 0.8331, 0.9996, 0.5446], ["Si", 0.6667, 0.1668, 0.545], ["Si", 0.8344, 0.5, 0.545], ["Si", 0.0008, 0.8344, 0.5446], ["Si", 1.0, 0.3341, 0.5449], ["C", 0.1667, 0.5, 0.531], ["C", 0.3333, 0.8333, 0.531], ["C", 0.1667, 1.0, 0.531], ["C", 0.3333, 0.3333, 0.531], ["C", 0.5, 0.6667, 0.531], ["C", 0.5, 0.1667, 0.531], ["C", 0.6667, 0.5, 0.531], ["C", 0.8333, 0.8333, 0.531], ["C", 0.6667, 1.0, 0.531], ["C", 0.8333, 0.3333, 0.531], ["C", 0.0, 0.6667, 0.531], ["C", 0.0, 0.1667, 0.531], ["Si", 0.1667, 0.5, 0.4896], ["Si", 0.3333, 0.8333, 0.4896], ["Si", 0.1667, 1.0, 0.4896], ["Si", 0.3333, 0.3333, 0.4896], ["Si", 0.5, 0.6667, 0.4896], ["Si", 0.5, 0.1667, 0.4896], ["Si", 0.6667, 0.5, 0.4896], ["Si", 0.8333, 0.8333, 0.4896], ["Si", 0.6667, 1.0, 0.4896], ["Si", 0.8333, 0.3333, 0.4896], ["Si", 0.0, 0.6667, 0.4896], ["Si", 0.0, 0.1667, 0.4896], ["C", 0.1667, 0.6667, 0.4758], ["C", 0.3333, 0.0, 0.4758], ["C", 0.1667, 0.1667, 0.4758], ["C", 0.3333, 0.5, 0.4758], ["C", 0.5, 0.8333, 0.4758], ["C", 0.5, 0.3333, 0.4758], ["C", 0.6667, 0.6667, 0.4758], ["C", 0.8333, 0.0, 0.4758], ["C", 0.6667, 0.1667, 0.4758], ["C", 0.8333, 0.5, 0.4758], ["C", 0.0, 0.8333, 0.4758], ["C", 0.0, 0.3333, 0.4758], ["Si", 0.1667, 0.6667, 0.4345], ["Si", 0.3333, 0.0, 0.4345], ["Si", 0.1667, 0.1667, 0.4345], ["Si", 0.3333, 0.5, 0.4345], ["Si", 0.5, 0.8333, 0.4345], ["Si", 0.5, 0.3333, 0.4345], ["Si", 0.6667, 0.6667, 0.4345], ["Si", 0.8333, 0.0, 0.4345], ["Si", 0.6667, 0.1667, 0.4345], ["Si", 0.8333, 0.5, 0.4345], ["Si", 0.0, 0.8333, 0.4345], ["Si", 0.0, 0.3333, 0.4345], ["C", 1.0, 0.5, 0.4208], ["C", 0.1667, 0.8333, 0.4208], ["C", 0.0, 0.0, 0.4208], ["C", 0.1667, 0.3333, 0.4208], ["C", 0.3333, 0.6667, 0.4208], ["C", 0.3333, 0.1667, 0.4208], ["C", 0.5, 0.5, 0.4208], ["C", 0.6667, 0.8333, 0.4208], ["C", 0.5, 1.0, 0.4208], ["C", 0.6667, 0.3333, 0.4208], ["C", 0.8333, 0.6667, 0.4208], ["C", 0.8333, 0.1667, 0.4208], ["Si", 1.0, 0.5, 0.3794], ["Si", 0.1667, 0.8333, 0.3794], ["Si", 0.0, 0.0, 0.3794], ["Si", 0.1667, 0.3333, 0.3794], ["Si", 0.3333, 0.6667, 0.3794], ["Si", 0.3333, 0.1667, 0.3794], ["Si", 0.5, 0.5, 0.3794], ["Si", 0.6667, 0.8333, 0.3794], ["Si", 0.5, 1.0, 0.3794], ["Si", 0.6667, 0.3333, 0.3794], ["Si", 0.8333, 0.6667, 0.3794], ["Si", 0.8333, 0.1667, 0.3794], ["C", 0.1667, 0.6667, 0.3656], ["C", 0.3333, 0.0, 0.3656], ["C", 0.1667, 0.1667, 0.3656], ["C", 0.3333, 0.5, 0.3656], ["C", 0.5, 0.8333, 0.3656], ["C", 0.5, 0.3333, 0.3656], ["C", 0.6667, 0.6667, 0.3656], ["C", 0.8333, 0.0, 0.3656], ["C", 0.6667, 0.1667, 0.3656], ["C", 0.8333, 0.5, 0.3656], ["C", 0.0, 0.8333, 0.3656], ["C", 0.0, 0.3333, 0.3656], ["H", 0.1667, 0.6667, 0.3421], ["H", 0.3333, 0.0, 0.3421], ["H", 0.1667, 0.1667, 0.3421], ["H", 0.3333, 0.5, 0.3421], ["H", 0.5, 0.8333, 0.3421], ["H", 0.5, 0.3333, 0.3421], ["H", 0.6667, 0.6667, 0.3421], ["H", 0.8333, 0.0, 0.3421], ["H", 0.6667, 0.1667, 0.3421], ["H", 0.8333, 0.5, 0.3421], ["H", 0.0, 0.8333, 0.3421], ["H", 0.0, 0.3333, 0.3421], ["Si", 0.9962, 0.5029, 0.9991], ["Si", 0.1655, 0.8322, 0.0002], ["Si", 0.998, 0.9957, 0.0009], ["Si", 0.1601, 0.3303, 0.0008], ["Si", 0.329, 0.6636, 0.9996], ["Si", 0.3301, 0.1631, 0.0005], ["Si", 0.4955, 0.4967, 0.9985], ["Si", 0.6622, 0.831, 0.9992], ["Si", 0.4976, 0.9959, 0.9991], ["Si", 0.6616, 0.328, 0.9998], ["Si", 0.827, 0.6629, 0.0018], ["Si", 0.837, 0.1721, 0.0008], ["C", 0.1642, 0.6656, 0.0133], ["C", 0.3331, 0.9991, 0.0137], ["C", 0.164, 0.1643, 0.0137], ["C", 0.3295, 0.4961, 0.0132], ["C", 0.4974, 0.831, 0.0136], ["C", 0.4972, 0.3311, 0.0129], ["C", 0.6612, 0.6651, 0.0138], ["C", 0.8316, 0.0002, 0.0125], ["C", 0.6661, 0.1646, 0.013], ["C", 0.8274, 0.4958, 0.0137], ["C", 0.9969, 0.8299, 0.0145], ["C", 0.9988, 0.3372, 0.0145], ["Si", 0.1662, 0.6663, 0.0548], ["Si", 0.3334, 0.9996, 0.0549], ["Si", 0.1663, 0.166, 0.0551], ["Si", 0.3328, 0.4993, 0.0547], ["Si", 0.4995, 0.8328, 0.0548], ["Si", 0.4997, 0.3335, 0.0548], ["Si", 0.6649, 0.6664, 0.055], ["Si", 0.8326, 0.9998, 0.0548], ["Si", 0.6668, 0.1664, 0.0548], ["Si", 0.8322, 0.4988, 0.055], ["Si", 0.9997, 0.8327, 0.0554], ["Si", 0.9999, 0.3347, 0.0553], ["C", 0.1667, 0.5, 0.0688], ["C", 0.3333, 0.8333, 0.0688], ["C", 0.1667, 1.0, 0.0688], ["C", 0.3333, 0.3333, 0.0688], ["C", 0.5, 0.6667, 0.0688], ["C", 0.5, 0.1667, 0.0688], ["C", 0.6667, 0.5, 0.0688], ["C", 0.8333, 0.8333, 0.0688], ["C", 0.6667, 1.0, 0.0688], ["C", 0.8333, 0.3333, 0.0688], ["C", 0.0, 0.6667, 0.0688], ["C", 0.0, 0.1667, 0.0688], ["Si", 0.1667, 0.5, 0.1102], ["Si", 0.3333, 0.8333, 0.1102], ["Si", 0.1667, 1.0, 0.1102], ["Si", 0.3333, 0.3333, 0.1102], ["Si", 0.5, 0.6667, 0.1102], ["Si", 0.5, 0.1667, 0.1102], ["Si", 0.6667, 0.5, 0.1102], ["Si", 0.8333, 0.8333, 0.1102], ["Si", 0.6667, 1.0, 0.1102], ["Si", 0.8333, 0.3333, 0.1102], ["Si", 0.0, 0.6667, 0.1102], ["Si", 0.0, 0.1667, 0.1102], ["C", 0.1667, 0.6667, 0.124], ["C", 0.3333, 0.0, 0.124], ["C", 0.1667, 0.1667, 0.124], ["C", 0.3333, 0.5, 0.124], ["C", 0.5, 0.8333, 0.124], ["C", 0.5, 0.3333, 0.124], ["C", 0.6667, 0.6667, 0.124], ["C", 0.8333, 0.0, 0.124], ["C", 0.6667, 0.1667, 0.124], ["C", 0.8333, 0.5, 0.124], ["C", 0.0, 0.8333, 0.124], ["C", 0.0, 0.3333, 0.124], ["Si", 0.1667, 0.6667, 0.1653], ["Si", 0.3333, 0.0, 0.1653], ["Si", 0.1667, 0.1667, 0.1653], ["Si", 0.3333, 0.5, 0.1653], ["Si", 0.5, 0.8333, 0.1653], ["Si", 0.5, 0.3333, 0.1653], ["Si", 0.6667, 0.6667, 0.1653], ["Si", 0.8333, 0.0, 0.1653], ["Si", 0.6667, 0.1667, 0.1653], ["Si", 0.8333, 0.5, 0.1653], ["Si", 0.0, 0.8333, 0.1653], ["Si", 0.0, 0.3333, 0.1653], ["C", 1.0, 0.5, 0.179], ["C", 0.1667, 0.8333, 0.179], ["C", 0.0, 0.0, 0.179], ["C", 0.1667, 0.3333, 0.179], ["C", 0.3333, 0.6667, 0.179], ["C", 0.3333, 0.1667, 0.179], ["C", 0.5, 0.5, 0.179], ["C", 0.6667, 0.8333, 0.179], ["C", 0.5, 1.0, 0.179], ["C", 0.6667, 0.3333, 0.179], ["C", 0.8333, 0.6667, 0.179], ["C", 0.8333, 0.1667, 0.179], ["Si", 1.0, 0.5, 0.2204], ["Si", 0.1667, 0.8333, 0.2204], ["Si", 0.0, 0.0, 0.2204], ["Si", 0.1667, 0.3333, 0.2204], ["Si", 0.3333, 0.6667, 0.2204], ["Si", 0.3333, 0.1667, 0.2204], ["Si", 0.5, 0.5, 0.2204], ["Si", 0.6667, 0.8333, 0.2204], ["Si", 0.5, 1.0, 0.2204], ["Si", 0.6667, 0.3333, 0.2204], ["Si", 0.8333, 0.6667, 0.2204], ["Si", 0.8333, 0.1667, 0.2204], ["C", 0.1667, 0.6667, 0.2342], ["C", 0.3333, 0.0, 0.2342], ["C", 0.1667, 0.1667, 0.2342], ["C", 0.3333, 0.5, 0.2342], ["C", 0.5, 0.8333, 0.2342], ["C", 0.5, 0.3333, 0.2342], ["C", 0.6667, 0.6667, 0.2342], ["C", 0.8333, 0.0, 0.2342], ["C", 0.6667, 0.1667, 0.2342], ["C", 0.8333, 0.5, 0.2342], ["C", 0.0, 0.8333, 0.2342], ["C", 0.0, 0.3333, 0.2342], ["H", 0.1667, 0.6667, 0.2577], ["H", 0.3333, 0.0, 0.2577], ["H", 0.1667, 0.1667, 0.2577], ["H", 0.3333, 0.5, 0.2577], ["H", 0.5, 0.8333, 0.2577], ["H", 0.5, 0.3333, 0.2577], ["H", 0.6667, 0.6667, 0.2577], ["H", 0.8333, 0.0, 0.2577], ["H", 0.6667, 0.1667, 0.2577], ["H", 0.8333, 0.5, 0.2577], ["H", 0.0, 0.8333, 0.2577], ["H", 0.0, 0.3333, 0.2577], ["N", 0.7885, 0.5136, 0.837], ["O", 0.8635, 0.0101, 0.756], ["B", 0.4264, 0.2171, 0.7048], ["O", 0.5297, 0.8552, 0.7943], ["Ga", 0.9922, 0.882, 0.8877], ["Ga", 0.9239, 0.7108, 0.8329], ["N", 0.3138, 0.9611, 0.8156], ["O", 0.4938, 0.4783, 0.8581], ["N", 0.6827, 0.6872, 0.7798], ["O", 0.3175, 0.2567, 0.7208], ["Ga", 0.3343, 0.3287, 0.6565], ["Ga", 0.4087, 0.4799, 0.7197], ["N", 0.3507, 0.5003, 0.6818], ["Ga", 0.8166, 0.4408, 0.8726], ["Ga", 0.0444, 0.1775, 0.766], ["O", 0.8392, 0.9142, 0.9077], ["Ga", 0.6808, 0.0256, 0.8129], ["Ga", 0.5976, 0.9396, 0.9384], ["O", 0.9436, 0.3726, 0.8659], ["Ga", 0.4772, 0.6464, 0.9459], ["Ga", 0.176, 0.5165, 0.7917], ["Ga", 0.5041, 0.6698, 0.7828], ["Ga", 0.8575, 0.3771, 0.6603], ["N", 0.9685, 0.1112, 0.8617], ["N", 0.4886, 0.4884, 0.9603], ["Ga", 0.5019, 0.6473, 0.6571], ["O", 0.8687, 0.8549, 0.8502], ["N", 0.6538, 0.8265, 0.6375], ["O", 0.1471, 0.3665, 0.8474], ["Ga", 0.1752, 0.9695, 0.7869], ["Ga", 0.2761, 0.6734, 0.7318], ["O", 0.9988, 0.9854, 0.9645], ["O", 0.7045, 0.1918, 0.7961], ["Ga", 0.8347, 0.8292, 0.9435], ["N", 0.06, 0.779, 0.8634], ["O", 0.3975, 0.8969, 0.8821], ["O", 0.3387, 0.6541, 0.6362], ["B", 0.181, 0.2074, 0.7087], ["Ga", 0.1828, 0.4957, 0.6603], ["O", 0.3888, 0.5921, 0.7474], ["O", 0.2343, 0.6898, 0.7718], ["B", 0.8934, 0.9878, 0.8425], ["N", 0.0248, 0.5222, 0.6401], ["Ga", 0.6548, 0.9932, 0.6557], ["O", 0.8159, 0.6592, 0.9661], ["O", 0.754, 0.9968, 0.6891], ["O", 0.4804, 0.77, 0.913], ["O", 0.3451, 0.6593, 0.8685], ["O", 0.1538, 0.1264, 0.7859], ["O", 0.3413, 0.0672, 0.6932], ["O", 0.5863, 0.5011, 0.7261], ["O", 0.0703, 0.3629, 0.767], ["O", 0.3741, 0.8235, 0.7078], ["O", 0.9707, 0.9915, 0.6378], ["Ga", 0.7204, 0.5686, 0.7564], ["Ga", 0.6521, 0.491, 0.689], ["B", 0.918, 0.6258, 0.7074], ["O", 0.4965, 0.4925, 0.6341], ["Ga", 0.0397, 0.7015, 0.6534], ["O", 0.6414, 0.3079, 0.9628], ["Ga", 0.6916, 0.3577, 0.8116], ["O", 0.4865, 0.2404, 0.8141], ["B", 0.2554, 0.1785, 0.8993], ["O", 0.3517, 0.113, 0.8551], ["O", 0.8582, 0.683, 0.6351], ["O", 0.3368, 0.1725, 0.6348], ["O", 0.6795, 0.6708, 0.679], ["O", 0.3531, 0.5495, 0.8079], ["Ga", 0.7477, 0.0387, 0.7279], ["O", 0.9812, 0.5046, 0.9636], ["O", 0.0678, 0.5106, 0.8227], ["Ga", 0.8692, 0.0943, 0.8978], ["O", 0.2247, 0.257, 0.879], ["N", 0.6956, 0.0981, 0.9124], ["O", 0.848, 0.0008, 0.8136], ["N", 0.1677, 0.3313, 0.6367], ["B", 0.4073, 0.7691, 0.8874], ["Ga", 0.3562, 0.5169, 0.8484], ["Ga", 0.0049, 0.1765, 0.6571], ["O", 0.5811, 0.0203, 0.7456], ["Ga", 0.4869, 0.3283, 0.9444], ["O", 0.7002, 0.3424, 0.6375], ["N", 0.7926, 0.4445, 0.9134], ["O", 0.5043, 0.9972, 0.9637], ["Ga", 0.4841, 0.312, 0.8667], ["N", 0.1633, 0.0368, 0.9071], ["O", 0.1544, 0.1699, 0.6804], ["B", 0.0047, 0.2539, 0.9494], ["O", 0.6509, 0.0005, 0.8511], ["O", 0.0138, 0.7367, 0.6907], ["O", 0.5233, 0.2092, 0.7254], ["Ga", 0.6671, 0.2279, 0.755], ["O", 0.8235, 0.4865, 0.6916], ["O", 0.4858, 0.3201, 0.6807], ["Ga", 0.2504, 0.8936, 0.8567], ["N", 0.66, 0.8236, 0.9602], ["Ga", 0.0103, 0.3567, 0.723], ["Ga", 0.3715, 0.8761, 0.7856], ["Ga", 0.3436, 0.0133, 0.6546], ["O", 0.7052, 0.4028, 0.7718], ["O", 0.3276, 0.1601, 0.964], ["O", 0.4076, 0.2634, 0.9073], ["Ga", 0.8111, 0.8122, 0.654], ["O", 0.8631, 0.1996, 0.9637], ["O", 0.1652, 0.838, 0.9648], ["O", 0.1231, 0.5401, 0.7107], ["O", 0.9553, 0.7705, 0.9225], ["Ga", 0.8404, 0.8674, 0.7846], ["O", 0.8881, 0.6412, 0.7349], ["O", 0.1297, 0.3104, 0.9652], ["Ga", 0.4112, 0.994, 0.7242], ["O", 0.8309, 0.1555, 0.6357], ["N", 0.1838, 0.8612, 0.6365], ["O", 0.8211, 0.241, 0.7324], ["Ga", 0.9109, 0.5952, 0.9387], ["O", 0.0795, 0.2173, 0.7251], ["O", 0.6268, 0.2607, 0.8679], ["N", 0.5069, 0.0119, 0.6392], ["O", 0.3334, 0.6599, 0.9643], ["O", 0.9855, 0.8232, 0.7956], ["O", 0.9696, 0.3086, 0.6803], ["B", 0.3934, 0.1133, 0.8262], ["Ga", 0.5868, 0.0764, 0.8779], ["Ga", 0.1659, 0.985, 0.9449], ["O", 0.2979, 0.9578, 0.7581], ["B", 0.0439, 0.42, 0.8452], ["O", 0.0033, 0.2472, 0.9205], ["Ga", 0.7586, 0.2772, 0.933], ["B", 0.1075, 0.2357, 0.8629]]}, "definitions": "The barrier for holes is the channel's valence edge less the insulator's, and that for electrons is the insulator's conduction edge less the channel's. By our own rule, the glass's valence edge passes over one filled level for every 20 anions, which in oxides usually puts it 0.2 to 0.7 eV under the highest, and with nitrogen can put it further. Its conduction edge passes over up to as many empty levels that are spread over fewer than ten atoms.", "run_times": ["r²SCAN and HSE06 on the channel's crystal (8 atoms): 8 s on 16 vCPUs (Intel Xeon).", "melt, quench and vibrations of the glass with PET-MAD, 6 runs (130 atoms): 2,756 to 4,116 s each on 4 vCPUs (AMD EPYC).", "r²SCAN relaxation of the glass in the DFT code, 6 runs (130 atoms): 317 to 562 s each on 16 vCPUs (Intel Xeon).", "levels of the glass in the DFT code, once with HSE06 and twice with dielectric-dependent PBE0, 6 runs (130 atoms): 560 to 943 s each on 16 vCPUs (Intel Xeon).", "melt and quench of the insulator on the channel with PET-MAD, 10 runs (297 atoms): 691 to 2,737 s each on 16 vCPUs (AMD EPYC, Intel Xeon).", "r²SCAN relaxation of the stack in the DFT code, 10 runs (393 atoms): 170 to 499 s each on 16 vCPUs (Intel Xeon)."]}